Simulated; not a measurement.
{"formula": "Mg4Ag5In", "space_group": "P4/mmm", "property": "electric field gradients and quadrupole couplings", "method": {"name": "r²SCAN", "program": "dft", "known_error": "In our tests on 74 crystals, 83 quadrupole couplings of various elements lay typically 10% from the measured ones, and within 25% four times in five, though small ones can be far off."}, "notes": ["The gradients are for atoms at rest. Vzz is the tensor's principal value of largest size. A coupling is the size of eQVzz/h, for the isotope's tabulated quadrupole moment Q (Stone, IAEA, INDC(NDS)-0833, 2021). A site's number counts its element's sites in the structure's order.", "Spin–orbit coupling is left out, which can move the gradients at and beside In. In our tests it moved some heavy elements' by next to nothing, and Bi's in Bi₂Se₃ by over half."], "values": {"sites": {"Mg1": {"Vzz_1e21_V_per_m2": -0.1, "asymmetry": 0.0, "isotope": "25Mg", "quadrupole_coupling_size_MHz": 0.493, "highest_NQR_line_MHz": 0.148}, "Mg2": {"Vzz_1e21_V_per_m2": 0.4, "asymmetry": 0.0, "isotope": "25Mg", "quadrupole_coupling_size_MHz": 1.95, "highest_NQR_line_MHz": 0.584}, "Ag1": {"Vzz_1e21_V_per_m2": -0.2, "asymmetry": 0.0}, "Ag2": {"Vzz_1e21_V_per_m2": -0.97, "asymmetry": 0.0}, "Ag3": {"Vzz_1e21_V_per_m2": -1.16, "asymmetry": 0.0}, "In": {"Vzz_1e21_V_per_m2": -4.83, "asymmetry": 0.0, "Vzz_axis": "along c", "isotope": "115In", "quadrupole_coupling_size_MHz": 90.1, "highest_NQR_line_MHz": 15.0}}}, "structure": {"cell": {"a": 3.339, "c": 16.516}, "sites": [["Mg", "2g", 0, 0, 0.0985], ["Mg", "2g", 0, 0, 0.2945], ["Ag", "1c", 0.5, 0.5, 0], ["Ag", "2h", 0.5, 0.5, 0.198], ["Ag", "2h", 0.5, 0.5, 0.391], ["In", "1b", 0, 0, 0.5]], "relaxed_in": "r²SCAN", "starting_structure": "a calculated one, made by putting other elements into a structure from the Materials Project or the Crystallography Open Database and relaxing it with the learned potential PET-OMat"}, "ground_state": {"method": "r²SCAN", "program": "dft", "energy_above_hull_meV_per_atom": 18, "magnetic_order": "none"}, "notes_on_the_results": {"notes": ["By Löwdin's projections, In's p orbital along the axis of Vzz holds 1.07 electrons, and the two across it 0.80 each on average. These counts move charge from anions to cations, so they compare only between sites with like neighbours, and to about 0.03 electron. In our tests such counts followed large changes of a gradient, but not always those of about 10%.", "At Mg1, Mg2, Ag1, Ag2 and Ag3, a coarser mesh of k-points may change the gradient by up to a quarter, or by 0.04 × 10²¹ V/m² where it is small."]}, "run_times": {"this_property": ["r²SCAN single point with electric field gradients (10 atoms, 2,166 k-points): 16 s on 16 vCPUs (AMD EPYC).", "r²SCAN single point with electric field gradients (10 atoms, 1,024 k-points): 35 s on 4 vCPUs (AMD EPYC).", "r²SCAN single point (10 atoms, 484 k-points): 22 s on 4 vCPUs (AMD EPYC).", "Together these used 8.1 vCPU-minutes."]}}